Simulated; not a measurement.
{"material": "amorphous Zr₅₁Al₃₇La₁₂ oxide", "nominal_atomic_percent": {"Al": 13.43, "La": 4.36, "O": 63.7, "Zr": 18.51}, "how_its_cells_were_made": "The learned potential PET-MAD-S 1.6 cooled 6 melts of about 101 atoms (starting temperature 3700 to 4300 K) at 82 to 94 K/ps, with its pressure corrected to DFT's, to 45% of their starting temperature, and then to 300 K in a few ps. VASP, in r²SCAN+rVV10 without spin, then relaxed each glass's atoms and volume at 0 K. Springs kept the hot anions from pairing. So fast a quench leaves more disorder than a real glass has, and the composition may really crystallise or unmix.", "cell": "Number 3 of 6. One cell's values scatter about the glass's.", "atoms_in_the_cell": {"Al": 14, "La": 4, "O": 65, "Zr": 19}, "structure": {"method": "A learned potential's quench, last relaxed in r²SCAN+rVV10 by our DFT code.", "cubic_cell_side_angstrom": 10.975, "positions_angstrom": {"Al": [[0.3, 6.36, 1.82], [4.72, 4.11, 2.18], [6.42, 1.11, 4.57], [2.99, 5.77, 0.8], [5.92, 8.72, 1.82], [5.63, 6.89, 10.37], [2.35, 4.77, 8.86], [3.85, 8.59, 8.22], [10.72, 3.05, 2.9], [3.22, 1.84, 9.63], [7.37, 9.3, 5.06], [1.93, 4.46, 3.61], [4.38, 0.44, 7.06], [9.4, 6.99, 4.14]], "La": [[10.73, 3.74, 6.4], [5.72, 0.88, 1.34], [8.95, 8.33, 0.24], [1.33, 10.8, 8.13]], "O": [[7.57, 9.85, 9.5], [1.85, 7.17, 1.46], [2.02, 8.23, 4.31], [6.58, 3.3, 0.79], [1.84, 1.09, 10.33], [9.68, 2.86, 4.35], [8.91, 4.75, 9.77], [5.83, 8.89, 5.77], [8.46, 5.51, 4.17], [4.23, 6.15, 5.03], [4.6, 9.64, 1.03], [0.11, 1.32, 6.66], [4.4, 4.59, 0.5], [10.33, 10.44, 4.04], [8.14, 0.92, 0.61], [3.17, 5.02, 2.52], [4.83, 10.06, 8.06], [6.82, 2.77, 5.17], [3.8, 2.97, 5.38], [10.04, 9.98, 1.49], [2.43, 10.58, 3.48], [10.43, 7.56, 2.81], [1.57, 5.05, 5.21], [7.27, 1.68, 2.99], [3.21, 8.39, 6.6], [5.74, 3.72, 7.84], [10.9, 9.6, 6.8], [2.64, 9.02, 9.41], [9.17, 3.66, 1.97], [7.35, 2.36, 9.38], [1.51, 2.71, 3.62], [9.64, 5.77, 7.58], [6.42, 5.67, 6.24], [4.28, 2.44, 2.57], [6.34, 5.46, 9.68], [10.25, 6.28, 0.44], [7.87, 10.94, 4.65], [7.88, 7.91, 4.16], [0.47, 4.79, 2.63], [10.54, 7.18, 5.46], [10.03, 2.07, 10.34], [3.45, 3.54, 9.33], [5.03, 0.24, 3.85], [8.47, 3.7, 7.0], [10.59, 1.47, 2.08], [1.85, 5.57, 10.36], [8.52, 0.82, 7.5], [4.78, 1.62, 10.35], [4.07, 7.06, 0.19], [5.93, 0.82, 6.39], [7.78, 7.37, 8.05], [0.89, 7.01, 7.73], [0.76, 4.23, 8.44], [3.3, 0.01, 5.77], [3.21, 1.25, 8.02], [5.27, 7.76, 8.84], [10.1, 7.78, 9.33], [8.38, 9.29, 6.53], [3.16, 5.56, 7.49], [7.25, 9.86, 2.1], [1.5, 9.94, 1.17], [5.17, 8.12, 3.31], [10.39, 10.55, 9.75], [6.01, 4.83, 3.19], [6.66, 7.61, 0.63]], "Zr": [[0.78, 9.4, 3.05], [3.79, 9.3, 4.68], [10.74, 5.81, 9.47], [8.78, 0.21, 2.58], [7.88, 3.68, 3.62], [7.65, 5.34, 8.0], [6.13, 6.52, 4.4], [0.22, 0.56, 0.38], [9.84, 7.82, 7.31], [8.64, 0.62, 9.56], [5.47, 3.58, 10.03], [7.12, 2.31, 7.23], [4.49, 4.62, 6.32], [9.78, 0.03, 5.96], [1.83, 6.9, 6.02], [2.91, 8.76, 0.38], [6.68, 9.06, 7.9], [3.22, 1.51, 4.07], [8.54, 3.26, 0.12]]}}, "density": {"method": "The volume that VASP's r²SCAN+rVV10 gave after the learned potential's quench.", "known_error": "It was 4% from the measured density (root mean square) in 45 oxide glasses and dense films.", "g_per_cm3": 4.66}, "thermal_conductivity": {"method": "Calculated by the harmonic theory of Allen and Feldman, in r²SCAN+rVV10 without spin, by our plane-wave PAW DFT code. That relaxed the cell's atoms again at its volume, to 0.003 eV/Å, and found its force constants by perturbation theory, at 500 eV and Γ. They were interpolated to 4×4×4 wavevectors, with the long-ranged forces of the Born charges. A mode's diffusivity sums its couplings to the others by the heat flux, and we gave that sum's delta function a Gaussian's standard deviation of 1.2 meV, which is four spacings of the lower half of the modes. The modes have Bose–Einstein statistics, and the structure is frozen at every temperature. Anharmonicity, the long free paths of sound waves, any electrons' heat and a film's interfaces are left out.", "known_error": "It usually reads low, and it failed its check on films. For about 55 bulk oxide glasses at room temperature, it gave a median 0.8 of the measured value, and 0.65 to 1.1 for eight in ten. About a quarter of those were measured as diffusivities, which we multiplied by our own heat capacities. For 19 oxide and nitride films the median was 0.8 too, but that range was 0.5 to 1.6, and it predicted the changes between one laboratory's films no better than assuming none. In–Zn and In–Ga–Zn oxides read 0.45 to 0.75, and no oxide of Hf or Zr could be checked. Other temperatures are nearly unchecked, and the cold values can be much lower still, as Si₃N₄'s was at 100 K.", "at_300_k_w_per_m_k": 0.963, "along_x_y_and_z_at_300_k_w_per_m_k": [0.995, 0.941, 0.953], "by_temperature_w_per_m_k": {"100 K": 0.44, "150 K": 0.639, "200 K": 0.784, "250 K": 0.888, "300 K": 0.963, "400 K": 1.06, "500 K": 1.11, "600 K": 1.14}}, "dielectric_response": {"method": "Perturbation theory in r²SCAN+rVV10 by our DFT code, on a shifted 2×2×2 mesh, with the ions' part from the harmonic modes at Γ. One soft mode can dominate that part in a cell.", "known_error": "These weren't themselves checked against measurements. In 356 oxide cells both constants were a median 2% above those of a method in VASP, whose static constant erred by about 25% against measured oxides. That one was 1.6 to 1.8 times too high for five of nine films with much La or Zr, and only 0.4 to 0.6 of the four highest measured constants, those of Nb₂O₅, SrTa₂O₆, LaLuO₃ and a bismuth borate.", "electronic_dielectric_constant": 3.83, "static_dielectric_constant": 16.1, "mean_born_charges_e": {"Al": 2.91, "La": 4.13, "O": -2.3, "Zr": 4.85}}, "run_times": ["r²SCAN+rVV10 relaxation, perturbation theory with a field and Allen–Feldman sums in our DFT code (102 atoms): 593 s on 16 vCPUs (AMD EPYC)."]}